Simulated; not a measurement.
{"formula": "AgAl2OCl5", "space_group": "Pbca", "property": "relaxed structure and formation energy", "method": {"name": "r²SCAN", "program": "dft", "known_error": "On oxides and halides in our tests, it missed measured formation enthalpies by 0.07 eV per atom and volumes by 1% on average. Its competing phases and elements may have used any of our builds. Put on one zero, their energies agreed within 0.13 meV per atom in nine of ten, but about one magnetic run in fifty ended in another state."}, "notes": ["A learned potential took the relaxation's first steps, and DFT finished it. No distortion of lower symmetry was looked for, except any that an order of spins or orbitals brings, so the crystal may be unstable against one.", "The hull is built from a list of measured and predicted phases of these elements, in the same method. Most of those were relaxed by a learned potential and then loosely by DFT, which in a few left the potential's cell as it was.", "In our tests the cohesive energies of 22 transition metals missed by 0.4 eV per atom on average, and a compound carries its elements' errors in proportion.", "A label such as Al1 counts that element's sites, in the structure's order.", "The formation energy is relative to fcc Ag, fcc Al, O₂ molecules and Cl₂ molecules.", "Our list of phases has no other structure of this formula, so none was compared.", "r²SCAN puts Cu's and Ag's filled d levels too high, so such a compound's gap is typically 1 to 2 eV too narrow, and can close."], "values": {"formation_energy_eV_per_atom": -1.826, "energy_above_hull_meV_per_atom": 4, "cohesive_energy_eV_per_atom": 3.98, "band_gap_eV": 3.98, "gap_is_direct": true, "least_direct_gap_eV": 3.98, "density_g_per_cm3": 2.59, "volume_Å3_per_atom": 25.29, "magnetic_order": "none", "dimensions_of_bonding": 3, "is_polar": false, "nearest_neighbours_Å": {"Al–O": 1.77, "Al–Cl": 2.12, "Ag–Cl": 2.63}, "neighbours": {"Ag": "5 Cl at 2.63 to 2.83 Å [AgCl₅ trigonal bipyramid]", "Al1": "2 O at 1.80 and 1.81 Å (86° apart) and 2 Cl at 2.12 and 2.13 Å [AlO₂Cl₂, with angles of 86, 113, 114 and 115°]", "Al2": "1 O at 1.77 Å and 3 Cl (2 at 2.14 and 1 at 2.15 Å) [AlOCl₃ tetrahedron, angles 105 to 112°]", "O": "3 Al (1 at 1.77, 1 at 1.80 and 1 at 1.81 Å)", "Cl1, Cl2, Cl3, Cl4 and Cl5": "1 Al at 2.12 to 2.15 Å and 1 Ag at 2.63 to 2.83 Å (Al–Cl–Ag 108 to 124°)"}, "shortest_distances_of_other_pairs_Å": {"Al–Al": 2.63, "Ag–Al": 3.93}, "lowest_mixture_of_other_formulas": [{"formula": "AgAlCl4", "space_group": "P2_1/c", "share_of_atoms": 0.667, "formation_energy_eV_per_atom": -1.428, "structure_is_from": "our own calculations"}, {"formula": "AlOCl", "space_group": "Pmmn", "share_of_atoms": 0.333, "formation_energy_eV_per_atom": -2.631, "structure_is_from": "the Materials Project"}], "energy_above_that_mixture_meV_per_atom": 4}, "measured": ["Measured at an unlisted temperature: a = 11.240 Å, b = 12.278 Å and c = 12.955 Å (Acta Crystallographica C 39, 1173, 1983; COD 2018859). The relaxed volume is 1.9% larger. In the measured cell, the relaxed fractional coordinates put every atom within 0.09 Å of its measured place.", "Measured: volume 24.83 Å³/atom (diffraction)."], "structure": {"cell": {"a": 11.295, "b": 12.349, "c": 13.056}, "sites": [["Ag", "8c", 0.0203, 0.154, 0.1938], ["Al", "8c", 0.0156, 0.6056, 0.0011], ["Al", "8c", 0.2085, 0.0401, 0.6368], ["O", "8c", 0.0882, 0.0111, 0.5544], ["Cl", "8c", 0.0568, 0.2116, 0.3869], ["Cl", "8c", 0.1178, 0.6883, 0.8893], ["Cl", "8c", 0.1295, 0.0181, 0.0711], ["Cl", "8c", 0.1781, 0.5327, 0.2834], ["Cl", "8c", 0.2164, 0.2131, 0.6454]], "relaxed_in": "r²SCAN", "before_relaxation": {"source": "a measured one from the Crystallography Open Database", "space_group": "Pbca", "cell": {"a": 11.24, "b": 12.278, "c": 12.955}, "sites": [["Ag", "8c", 0.0157, 0.1489, 0.1912], ["Al", "8c", 0.0168, 0.6059, 0.0022], ["Al", "8c", 0.2098, 0.0437, 0.6352], ["O", "8c", 0.0885, 0.0127, 0.5546], ["Cl", "8c", 0.0543, 0.2113, 0.3855], ["Cl", "8c", 0.1197, 0.6888, 0.8908], ["Cl", "8c", 0.1288, 0.0131, 0.0685], ["Cl", "8c", 0.1831, 0.5286, 0.2832], ["Cl", "8c", 0.2155, 0.2168, 0.6431]]}}, "notes_on_the_results": {"notes": ["Through its 5 Cl, Ag shares corners with 5 Al. Through its 2 O and 2 Cl, Al1 shares an edge with 1 Al, and corners with 2 Ag and 2 Al (Al–O–Al 128 to 138°). Through its 1 O and 3 Cl, Al2 shares corners with 3 Ag and 2 Al (Al–O–Al 128 to 138°).", "The relaxed crystal is itself among the listed phases, one from the Materials Project, and the Materials Project or the COD lists a sample in its space group.", "No moments survive from a start with parallel spins.", "The band gap is direct, at Γ."]}, "run_times": {"relaxation_and_ground_state": ["The learned potential PET-MAD, first guess at the structure, which DFT may not use (72 atoms): 15 s on 4 vCPUs (Intel Xeon).", "r²SCAN single point, 2 runs (72 atoms): 35 s (8 k-points, spin-polarised) and 42 s (36 k-points) on 16 vCPUs (Intel Xeon).", "r²SCAN relaxation (72 atoms, 8 k-points, 6 steps): 33 s on 16 vCPUs (Intel Xeon).", "r²SCAN single point with band energies, 2 runs (72 atoms, 8 k-points): 13 s (bands at 4 k-points) and 2.0 min (bands at 33 k-points) on 16 vCPUs.", "Together these used 66 vCPU-minutes."]}}